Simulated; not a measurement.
{"formula": "Ag6Au5", "space_group": "C2/m", "property": "orbital make-up of the electronic states", "method": {"name": "r²SCAN, with Löwdin's projections of the states", "program": "our DFT code", "known_error": "In our tests on 61 crystals, our DFT code and VASP agreed within 0.05 eV on a centre and 1 point on a share nine times in ten, but another choice of orbitals often changes a share by 10 to 60% of itself, and typically moves a centre by 0.1 eV, or by 0.3 for an early metal's d and 0.7 for a metal's p."}, "notes": ["Our DFT code projects the states on free atoms' orbitals, made orthogonal by Löwdin's method, and our own script averages over energy, so counts and shares are approximate.", "A shell's centre is the mean energy of the middle 80% of its filled states, over all its element's atoms, and its marks are the means around their 10% and 90% points. Its count includes its share of the bonds, so a formally empty shell has one too.", "Energies are from the Fermi level, and states are counted down to −12 eV. A shell may have gaps between its marks, so its centre is a mean and needn't be a level. Weight in a distant band can pull a mark far out, and the centre too.", "Densities of states are of both spins, and are converged to about 5%, except beside narrow peaks and in dips. Those at the Fermi level are averaged over about 0.1 eV, so beside a steep edge they take in its tail.", "These states are calculated without spin–orbit coupling, which would split Au 5d."], "caution": "Some of these results are doubtful; see the notes after them.", "structure": {"cell": {"a": 8.295, "b": 10.847, "c": 4.809, "beta": 113.34}, "sites": [["Ag", "4i", 0.3153, 0, 0.8641], ["Ag", "8j", 0.1863, 0.3603, 0.6355], ["Au", "2a", 0, 0, 0], ["Au", "4g", 0, 0.2736, 0], ["Au", "4h", 0, 0.1339, 0.5]], "relaxed_in": "r²SCAN", "starting_structure": "a calculated one from the Alexandria database"}, "values": {"filled_shells": {"Ag 4d": {"electrons_per_atom": 9.9, "centre_eV": -4.53, "lower_mark_eV": -6.0, "upper_mark_eV": -3.0}, "Au 5d": {"electrons_per_atom": 9.8, "centre_eV": -4.28, "lower_mark_eV": -6.2, "upper_mark_eV": -2.6}}, "states_at_the_fermi_level_per_eV_per_atom": 0.26, "mean_states_per_eV_per_atom_in_ranges_from_the_fermi_level": {"−1.5 to 0 eV": 0.24, "−0.3 to 0 eV": 0.26, "0 to 0.3 eV": 0.27, "0 to 1.5 eV": 0.25}, "shares_at_the_fermi_level_percent": {"Au 5d": 13, "Ag 4d": 8, "the rest": 79}, "states_at_the_fermi_level_per_eV_per_atom_of_its_element": {"Ag 4d": 0.038, "Au 5d": 0.076}}, "ground_state": {"method": "r²SCAN", "program": "our DFT code", "energy_above_hull_meV_per_atom": 58, "magnetic_order": "none"}, "notes_on_the_results": {"notes": ["Within 1.5 eV of the Fermi level the density of states, per eV and atom and averaged over about 0.1 eV, is highest (0.27) at +0.20 eV. Within 1.5 eV of the Fermi level it is lowest (0.21) at −1.45 eV.", "The rest of the states lies in shells that aren't named, such as most elements' outer s, or in no orbital, as between the atoms. At the Fermi level it is so large that the named shells are a poor description. Most metals' empty p shells aren't projected on, so their neighbours' counts and shares take in part of that weight."]}, "run_times": {"this_property": ["Our DFT code, r²SCAN single point with density of states (11 atoms, 288 k-points, 1,815-point k-mesh for the density of states): 62 s on 16 vCPUs (Intel Xeon)."]}}